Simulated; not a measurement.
{"formula": "Ca2AlNbO6", "space_group": "P2_1/c", "property": "the electronic and static permittivities, Born charges and optical vibrations at Γ", "method": {"name": "the dielectric response, starting from the crystal as relaxed in revPBE", "program": "our DFT code", "run_in": "revPBE", "as_run": ["Our DFT code calculated the response to a field and the vibrations at Γ by perturbation theory in revPBE, for the relaxed crystal."], "by_quantity": ["birefringence: revPBE, of the electrons alone, at long wavelengths; in size", "refractive index: revPBE, of the electrons alone, at long wavelengths"], "in_general": "Perturbation theory gives the electronic permittivity and, except in most magnets, the Born charges. Where it can't take the ground state's functional, another stands in. Harmonic vibrations give the ions' part. Against measurements, r²SCAN's electronic permittivity was typically 5% off (HSE06's 2%), at worst 31% high or 66% low, and the top frequency 3%. Across 120 crystals, r²SCAN's static permittivity was typically 4% off below 20, and 21% above. Our DFT code gives the electrons' response and force constants. A repeat uses VASP. Our own scripts take slopes where runs give only forces or Berry phases, impose symmetry and sum rules, find the modes, and apply Gonze and Lee's formulas."}, "notes": ["Our DFT code calculated the response to a field and the vibrations at Γ by perturbation theory in revPBE, for the relaxed crystal."], "values": {"electronic_permittivity": 4.57, "static_permittivity": 29.9, "refractive_index": 2.137, "birefringence": 0.018, "lowest_optical_vibration_at_Γ_in_cm⁻¹": 115, "highest_vibration_at_Γ_without_the_longitudinal_shift_in_cm⁻¹": 777, "highest_vibration_at_Γ_with_the_longitudinal_shift_in_cm⁻¹": 777}, "structure": {"cell": {"a": 5.435, "b": 5.508, "c": 9.434, "beta": 125.07}, "sites": [["Ca", "4e", 0.2413, 0.0365, 0.749], ["Al", "2a", 0, 0, 0], ["Nb", "2d", 0.5, 0, 0.5], ["O", "4e", 0.1715, 0.2169, 0.4626], ["O", "4e", 0.245, 0.7101, 0.4618], ["O", "4e", 0.3183, 0.0169, 0.2459]], "relaxed_in": "revPBE", "starting_structure": "a calculated one from the Open Quantum Materials Database"}, "notes_on_the_results": {"notes": ["Electronic permittivity ε∞, with the ions held: 4.57 along b, and from 4.53 to 4.61 in the plane of a and c, with a mean of 4.57. Well below the gap and above the vibrations, the mean gives a refractive index of 2.137, and the birefringence is 0.018.", "Born charges in e, as means over directions: Ca +2.49, Al +4.05, Nb +6.21, O1 −2.53 (principal values −3.88, −1.87 and −1.85), O2 −2.55 (principal values −3.98, −1.87 and −1.81), O3 −2.54 (principal values −3.92, −1.95 and −1.76).", "Static permittivity, with the ions free and the cell held: 30.3 along b, and from 28.1 to 31.2 in the plane of a and c, with a mean of 29.9. Of the 25.3 that the ions add to the mean, 3.40 comes from the vibration at 158 cm⁻¹ (kinetic energy 48% O and 42% Ca), 3.15 from that at 276 cm⁻¹ (48% O, 37% Nb and 10% Al) and 2.30 from that at 288 cm⁻¹ (47% O, 31% Nb and 13% Al). The lowest vibration that adds 0.1 or more is at 117 cm⁻¹ (51% Ca and 43% Nb), and adds 0.23. The polar vibrations' mean frequency, weighted by what each adds and taken over inverse squares, is 216 cm⁻¹.", "Optical vibrations at Γ, without the longitudinal shift, run from 115 to 777 cm⁻¹, and number 57. The lowest one's kinetic energy is 47% Nb, 39% Ca and 13% O, and the highest one's 100% O. With the field that a long polar wave brings, the polar vibrations reach 742 cm⁻¹ at most, so the highest frequency is still the 777 of one that isn't polar."]}, "run_times": {"this_calculation": ["Our DFT code, revPBE DFPT Γ-point phonons, permittivity and Born charges with their ground state (20 atoms, 36 k-points, 144-point k-mesh for the field's response in a reduced basis): 87 s on 16 vCPUs (AMD EPYC)."]}}